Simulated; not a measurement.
{"formula": "KTmSe2", "space_group": "R-3m", "property": "band gap", "method": {"name": "HSE06, without phonons or spin–orbit coupling", "program": "our DFT code", "known_error": "In our tests on six semiconductors with 4f electrons in the core, HSE06's gap was narrower than the measured one, mostly an edge of absorption, by 0.35 eV on average and by up to 0.6."}, "notes": ["Real 4f levels can lie within the gap, and absorb light below it.", "Coordinates of k are in the reciprocal axes of the conventional cell.", "The remaining notes are on the crystal's structure and ground state.", "Tm is calculated as trivalent, with its 4f electrons held in the core, so their moment and levels are left out. Its PAW file is pslibrary's, regenerated with an added f projector that was set by agreement with VASP.", "Tm's empty 4f level may really lie below the conduction band, and narrow the gap."], "structure": {"cell": {"a": 4.112, "c": 22.631}, "sites": [["K", "3a", 0, 0, 0], ["Tm", "3b", 0, 0, 0.5], ["Se", "6c", 0, 0, 0.235]], "relaxed_in": "r²SCAN+rVV10", "starting_structure": "a calculated one from the Alexandria database"}, "values": {"band_gap_eV": 2.77, "gap_type": "indirect", "valence_top_at": "Γ", "conduction_bottom_at": "zone-boundary point k = (0, 0.5, 1)", "least_direct_gap_eV": 3.75, "least_direct_gap_at": "zone-boundary point k = (0, 0.5, 1)"}, "ground_state": {"method": "r²SCAN+rVV10", "program": "our DFT code", "energy_above_hull_meV_per_atom": 0, "band_gap_eV": 2.3, "magnetic_order_without_4f_moments": "none"}, "run_times": {"this_property": ["Our DFT code, HSE06 single point with band energies (4 atoms, 100 k-points, bands at 2 k-points): 34 s on 16 vCPUs (Intel Xeon)."]}}